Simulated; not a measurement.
{"formula": "Ni3Ti2Te3O16", "space_group": "Cm", "property": "orbital make-up of the electronic states", "method": {"name": "r²SCAN+U (U = 2.4 eV on Ni and 1.4 eV on Ti), with Löwdin's projections of the states", "program": "our DFT code", "known_error": "In our tests on eleven compounds of Cr to Ni, VASP's U, which acts on other orbitals than our DFT code's, gave the d states 1 to 9 points more of the valence edge, in one made the lowest empty state another band's, and moved the d states' centre up by up to 0.4 eV and the anion's p down by up to 0.6 in the five where those were compared, while another choice of orbitals often changes a share by 10 to 60% of itself."}, "notes": ["Our DFT code projects the states on free atoms' orbitals, made orthogonal by Löwdin's method, and our own script averages over energy, so counts and shares are approximate.", "A shell's centre is the mean energy of the middle 80% of its filled states, over all its element's atoms, and its marks are the means around their 10% and 90% points. Its count includes its share of the bonds, so a formally empty shell has one too.", "What a shell has below the lowest energy that is counted, as in the 2s bands of N, O and F, is left out, so its count can be short.", "Energies are from the valence-band top, and states are counted down to −12 eV, or −17 for Te 5s. A shell may have gaps between its marks, so its centre is a mean and needn't be a level. Weight in a distant band can pull a mark far out, and the centre too.", "The U lowers the filled states of the shell that it acts on and raises the empty ones, so these figures depend on its size.", "The shares of the highest filled and the lowest empty state are means over any states that are degenerate with them. Those within 0.3 eV can differ, since a flatter band nearby can outweigh that state.", "The rest of the states lies in shells that aren't named, such as most elements' outer s, or in no orbital, as between the atoms. Most metals' empty p shells aren't projected on, so their neighbours' counts and shares take in part of that weight.", "These states are calculated without spin–orbit coupling, which would split Te 5p.", "The remaining notes are on the crystal's structure and ground state.", "In our tests on oxides of divalent Mn or Ni, the gap in r²SCAN with a U was mostly too narrow, by up to 1.8 eV.", "r²SCAN+U can choose the wrong magnetic order, or give one to a crystal that really has none."], "values": {"filled_shells": {"Ni 3d": {"electrons_per_atom": 8.2, "centre_eV": -2.92, "lower_mark_eV": -5.5, "upper_mark_eV": -1.0}, "Ti 3d": {"electrons_per_atom": 1.9, "centre_eV": -3.51, "lower_mark_eV": -5.9, "upper_mark_eV": -1.4}, "Te 5s": {"electrons_per_atom": 0.7, "centre_eV": -10.7, "lower_mark_eV": -12.3, "upper_mark_eV": -8.8}, "Te 5p": {"electrons_per_atom": 1.3, "centre_eV": -6.69, "lower_mark_eV": -8.3, "upper_mark_eV": -4.6}, "O 2p": {"electrons_per_atom": 4.9, "centre_eV": -3.56, "lower_mark_eV": -6.8, "upper_mark_eV": -1.3}}, "shares_within_0.3_eV_of_the_valence_band_top_percent": {"O 2p": 67, "Ni 3d": 26, "Ti 3d": 4, "Te 5p": 1, "the rest": 3}, "shares_within_0.3_eV_of_the_conduction_band_bottom_percent": {"O 2p": 44, "Te 5s": 30, "Ti 3d": 5, "Ni 3d": 2, "the rest": 18}, "shares_of_the_highest_filled_state_percent": {"O 2p": 66, "Ni 3d": 25, "Ti 3d": 6, "Te 5p": 1, "the rest": 2}, "shares_of_the_lowest_empty_state_percent": {"O 2p": 41, "Te 5s": 29, "Ti 3d": 5, "Ni 3d": 2, "the rest": 22}}, "structure": {"cell": {"a": 10.481, "b": 5.988, "c": 9.229, "beta": 91.16}, "sites": [["Ni", "2a", 0, 0, 0], ["Ni", "4b", 0.0999, 0.2491, 0.4947], ["Ti", "2a", 0.5409, 0, 0.7505], ["Ti", "2a", 0.8595, 0, 0.3032], ["Te", "2a", 0.3516, 0, 0.5043], ["Te", "4b", 0.2515, 0.2508, 0.0075], ["O", "2a", 0.0107, 0, 0.378], ["O", "2a", 0.1744, 0, 0.1156], ["O", "2a", 0.1936, 0, 0.5981], ["O", "2a", 0.327, 0, 0.9001], ["O", "2a", 0.5023, 0, 0.3935], ["O", "2a", 0.6657, 0, 0.6345], ["O", "2a", 0.6854, 0, 0.1275], ["O", "2a", 0.8232, 0, 0.8901], ["O", "4b", 0.0978, 0.2525, 0.8973], ["O", "4b", 0.277, 0.25, 0.3899], ["O", "4b", 0.3996, 0.2776, 0.1243], ["O", "4b", 0.4394, 0.2105, 0.6364]], "relaxed_in": "r²SCAN+U (U = 2.4 eV on Ni and 1.4 eV on Ti)", "starting_structure": "a calculated one from the Alexandria database"}, "ground_state": {"method": "r²SCAN+U", "program": "our DFT code", "energy_above_hull_meV_per_atom": 141, "magnetic_order": "antiferromagnetic"}, "run_times": {"this_property": ["Our DFT code, r²SCAN+U single point with density of states (48 atoms, 45 k-points, 360-point k-mesh for the density of states, spin-polarised): 16 min on 16 vCPUs (AMD EPYC)."]}}